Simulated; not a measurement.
{"formula": "Y2Ga3Al3", "space_group": "R-3m", "property": "electric field gradients and quadrupole couplings", "method": {"name": "r²SCAN", "program": "dft", "known_error": "In our tests on 74 crystals, 83 quadrupole couplings of various elements lay typically 10% from the measured ones, and within 25% four times in five, though small ones can be far off."}, "notes": ["The gradients are for atoms at rest. Vzz is the tensor's principal value of largest size. A coupling is the size of eQVzz/h, for the isotope's tabulated quadrupole moment Q (Stone, IAEA, INDC(NDS)-0833, 2021). A site's number counts its element's sites in the structure's order."], "caution": "Some of these results are doubtful; see the notes after them.", "values": {"sites": {"Y1": {"Vzz_1e21_V_per_m2": 0.62, "asymmetry": 0.0}, "Y2": {"Vzz_1e21_V_per_m2": -0.9, "asymmetry": 0.0}, "Ga": {"Vzz_1e21_V_per_m2": 6.69, "asymmetry": 0.28, "isotope": "69Ga", "quadrupole_coupling_size_MHz": 27.7, "highest_NQR_line_MHz": 14.0}, "Al": {"Vzz_1e21_V_per_m2": 0.94, "asymmetry": 0.51, "Vzz_axis": "at 86° to its shortest bond (to Al)", "isotope": "27Al", "quadrupole_coupling_size_MHz": 3.32, "highest_NQR_line_MHz": 0.95}}}, "structure": {"cell": {"a": 6.202, "c": 27.81}, "sites": [["Y", "6c", 0, 0, 0.1286], ["Y", "6c", 0, 0, 0.2898], ["Ga", "18h", 0.1656, 0.8344, 0.6239], ["Al", "18h", 0.1438, 0.8562, 0.458]], "relaxed_in": "r²SCAN", "starting_structure": "a calculated one, made by putting other elements into a structure from the Materials Project or the Crystallography Open Database and relaxing it with the learned potential PET-OMat"}, "ground_state": {"method": "r²SCAN", "program": "dft", "energy_above_hull_meV_per_atom": 58, "magnetic_order": "none"}, "notes_on_the_results": {"notes": ["By Löwdin's projections, Al's p orbital along the axis of Vzz holds 0.67 electrons, and the two across it 0.74 each on average. These counts move charge from anions to cations, so they compare only between sites with like neighbours, and to about 0.03 electron. In our tests an imbalance of under 0.2 electron followed the gradient poorly.", "At Y1, Y2 and Ga, a coarser mesh of k-points may change the gradient by up to a quarter, or by 0.04 × 10²¹ V/m² where it is small."]}, "run_times": {"this_property": ["r²SCAN single point with electric field gradients, 2 runs (16 atoms): 8 s (320 k-points) and 10 s (700 k-points) on 16 vCPUs (AMD EPYC).", "r²SCAN single point (16 atoms, 320 k-points): 10 s on 16 vCPUs (AMD EPYC).", "Together these used 7.5 vCPU-minutes."]}}